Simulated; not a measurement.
{"formula": "ScZrAg", "space_group": "Cmcm", "property": "electric field gradients and quadrupole couplings", "method": {"name": "r²SCAN", "program": "dft", "known_error": "In our tests on 74 crystals, 83 quadrupole couplings of various elements lay typically 10% from the measured ones, and within 25% four times in five, though small ones can be far off."}, "notes": ["The gradients are for atoms at rest. Vzz is the tensor's principal value of largest size. A coupling is the size of eQVzz/h, for the isotope's tabulated quadrupole moment Q (Stone, IAEA, INDC(NDS)-0833, 2021)."], "caution": "Some of these results are doubtful; see the notes after them.", "values": {"sites": {"Sc": {"Vzz_1e21_V_per_m2": -2.16, "asymmetry": 0.16, "Vzz_axis": "along b", "isotope": "45Sc", "quadrupole_coupling_size_MHz": 11.5, "highest_NQR_line_MHz": 2.45}, "Zr": {"Vzz_1e21_V_per_m2": 7.42, "asymmetry": 0.48, "isotope": "91Zr", "quadrupole_coupling_size_MHz": 31.6, "highest_NQR_line_MHz": 9.1}, "Ag": {"Vzz_1e21_V_per_m2": -1.92, "asymmetry": 0.15}}}, "structure": {"cell": {"a": 3.253, "b": 15.808, "c": 4.917}, "sites": [["Sc", "4c", 0, 0.0954, 0.25], ["Zr", "4c", 0, 0.776, 0.25], ["Ag", "4c", 0, 0.4393, 0.25]], "relaxed_in": "r²SCAN", "starting_structure": "a calculated one from the Alexandria database"}, "ground_state": {"method": "r²SCAN", "program": "dft", "energy_above_hull_meV_per_atom": 46, "magnetic_order": "none"}, "notes_on_the_results": {"notes": ["At Zr and Ag, a coarser mesh of k-points may change the gradient by up to a quarter, or by 0.04 × 10²¹ V/m² where it is small."]}, "run_times": {"this_property": ["r²SCAN single point with electric field gradients (6 atoms, 3,200 k-points): 18 s on 16 vCPUs (AMD EPYC).", "r²SCAN single point with electric field gradients (6 atoms, 1,440 k-points): 29 s on 4 vCPUs (AMD EPYC).", "Together these used 6.7 vCPU-minutes."]}}